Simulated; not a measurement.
{"formula": "Nb14WIn", "space_group": "P4/mmm", "property": "plasma frequency and Fermi velocity", "method": {"name": "r²SCAN", "program": "The DFT code and BoltzTraP2 26.3.1", "known_error": "In our tests on 28 metals, its plasma frequencies missed the measured ones by 13% in the median and were mostly too high, most of all in the magnets Fe and FeSn, at 1.7 and 2.6 times the measured."}, "notes": ["BoltzTraP2 interpolated the bands from 80 irreducible k-points. The sums over the Fermi surface are at 300 K, without spin–orbit coupling. The plasma frequency is Drude's, unscreened. All electrons are taken to have one mean free path λ, which isn't calculated. Correlations that make electrons heavier are left out."], "values": {"plasma_frequency_eV": 4.85, "rms_fermi_velocity_1e5_m_per_s": 3.73, "resistivity_times_mean_free_path_1e-16_ohm_m2": 8.68, "lowest_plasma_frequency_eV": 4.8, "highest_plasma_frequency_eV": 4.95, "resistivity_times_mean_free_path_along_best_axis_1e-16_ohm_m2": 8.2, "resistivity_times_mean_free_path_along_worst_axis_1e-16_ohm_m2": 8.93}, "structure": {"cell": {"a": 6.614, "c": 6.613}, "sites": [["Nb", "1a", 0, 0, 0], ["Nb", "1c", 0.5, 0.5, 0], ["Nb", "2e", 0, 0.5, 0.5], ["Nb", "2f", 0, 0.5, 0], ["Nb", "8r", 0.2418, 0.2418, 0.2474], ["W", "1b", 0, 0, 0.5], ["In", "1d", 0.5, 0.5, 0.5]], "relaxed_in": "r²SCAN", "starting_structure": "a calculated one from the Alexandria database"}, "ground_state": {"method": "r²SCAN", "program": "dft", "energy_above_hull_meV_per_atom": 17, "magnetic_order": "none"}, "notes_on_the_results": {"notes": ["The plasma frequency is 4.80 eV in the ab plane and 4.95 along c, with a root mean square of 4.85. On their own k-mesh, these sums have 1.17 states per eV and atom at the Fermi level.", "The resistivity times λ is 8.93 × 10⁻¹⁶ Ω m² in the ab plane and 8.20 along c, with a harmonic mean of 8.68."]}, "run_times": {"this_property": ["r²SCAN single point with band energies, 3 runs (16 atoms, 150 k-points): from 9 s (bands at 36 k-points) to 21 s (bands at 320 k-points) on 16 vCPUs (AMD EPYC), summing to 42 s.", "BoltzTraP2, band interpolation and Boltzmann transport, 2 runs (16 atoms, 14 bands): 4 s (36 irreducible k-points) and 4 s (80 irreducible k-points) on 4 vCPUs (AMD EPYC).", "Together these used 12 vCPU-minutes."]}}